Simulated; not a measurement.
{"formula": "La2TeO6", "space_group": "P321", "property": "effective masses", "method": {"name": "r²SCAN without spin–orbit coupling or phonons, as the bare bands' conductivity masses, averaged over each edge's carriers at 300 K", "program": "The DFT code and BoltzTraP2 26.3.1", "known_error": "We have no test on bands as narrow as its holes', whose masses depend strongly on the functional, and whose real carriers often hop as small polarons, while in our tests the electrons' masses of 12 semiconductors were 8% off HSE06's."}, "notes": ["A carrier's mass is the harmonic mean over directions.", "The distance to the next band is the least at one k-point, among the states within 0.1 eV of the edge.", "A density-of-states mass gives the effective density of states at 300 K, and can lie under the conductivity mass where a band isn't parabolic.", "The remaining notes are on the crystal's structure and ground state.", "The gap in r²SCAN is typically 20 to 30% too narrow, by our tests."], "structure": {"cell": {"a": 9.367, "c": 5.521}, "sites": [["La", "3e", 0.395, 0, 0], ["La", "3f", 0.7312, 0, 0.5], ["Te", "1a", 0, 0, 0], ["Te", "2d", "1/3", "2/3", 0.5144], ["O", "6g", 0.0608, 0.1883, 0.2065], ["O", "6g", 0.1409, 0.591, 0.3116], ["O", "6g", 0.2366, 0.473, 0.721]], "relaxed_in": "r²SCAN", "starting_structure": "a guess, made by putting other elements into another crystal's structure, and relaxing or resizing it with learned potentials"}, "values": {"electron_mass_mₑ": 1.1, "electron_masses_by_direction_mₑ": {"in the ab plane": 1.5, "along c": 0.73}, "electron_density_of_states_mass_mₑ": 1.0, "effective_density_of_conduction_states_at_300_K_per_cm3": 2.7e+19, "conduction_bottom_at": "Γ", "distance_to_the_next_conduction_band_eV": 0.17, "hole_mass_mₑ": 5.3, "hole_masses_by_direction_mₑ": {"in the ab plane": 13, "along c": 2.4}, "hole_density_of_states_mass_mₑ": 4.3, "effective_density_of_valence_states_at_300_K_per_cm3": 2.3e+20, "valence_top_at": "Γ", "distance_to_the_next_valence_band_eV": 0.0}, "ground_state": {"method": "r²SCAN", "program": "dft", "energy_above_hull_meV_per_atom": 29, "magnetic_order": "none"}, "notes_on_the_results": {"notes": ["The remaining notes are on the crystal's structure and ground state.", "The crystal lies 29 meV per atom above another structure of this formula, one from the Materials Project in space group P2_12_12_1."]}, "run_times": {"this_property": ["r²SCAN single point with band energies, 5 runs (27 atoms, 36 k-points): from 17 s (bands at 27 k-points) to 78 s (bands at 320 k-points) on 16 vCPUs (AMD EPYC), summing to 4.0 min.", "BoltzTraP2, band interpolation and Boltzmann transport (27 atoms, 9 bands, 152 irreducible k-points): 4 s on 4 vCPUs (AMD EPYC).", "Together these used 64 vCPU-minutes."]}}